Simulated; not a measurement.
{"formula": "ZnSnSb2", "space_group": "I-42d", "property": "point defect", "of": {"defect": "Zn on Sn's site"}, "method": {"name": "HSE06 supercell at one k-point, with the atoms held where r²SCAN+rVV10 left them after a search in PBEsol, and corrected for its size", "program": "VASP 6.6.1, with our DFT code for the band gap and the permittivities, our DFT code for the step to the valence-band top, and pydefect 0.10.1 for the correction", "known_error": "This sort of defect wasn't checked systematically, but donors' levels deeper than 0.1 eV were 0.3 eV from measured ones on average, and anion vacancies' 0.5 eV. Any check of this hybrid's levels against measurement, here or in the notes, used r²SCAN's step from the supercell's highest filled level to the valence-band top. None was repeated with the hybrid's own step, which is used here. That step is calculated in our DFT code, and is taken to be the same in VASP."}, "notes": ["Only the nearest neighbours are listed, so longer bonds may be left out.", "A shallow level's depth isn't the hybrid's own, since the model takes its mass and permittivity from the study in r²SCAN.", "The remaining notes are on the crystal's structure and ground state.", "With spin–orbit coupling a gap in r²SCAN+rVV10 is usually too narrow, so it needn't be nearer the real one than the gap without."], "caution": "Some of these results are doubtful; see the notes after them.", "values": {"host_band_gap_eV": 0.57, "stable_charges": [0, -1, -2], "further_charges_may_be_stable": true, "transition_levels": [{"charges": "0/-1", "above_valence_band_eV": 0.02, "below_conduction_band_eV": 0.56, "kind": "shallow acceptor"}, {"charges": "-1/-2", "above_valence_band_eV": 0.07, "below_conduction_band_eV": 0.51, "kind": "shallow acceptor"}]}, "structure": {"cell": {"a": 6.277, "c": 12.607}, "sites": [["Zn", "4a", 0, 0, 0], ["Sn", "4b", 0, 0, 0.5], ["Sb", "8d", 0.2234, 0.25, 0.125]], "relaxed_in": "r²SCAN+rVV10", "starting_structure": "a calculated one from the Materials Project"}, "ground_state": {"method": "r²SCAN+rVV10", "program": "our DFT code", "energy_above_hull_meV_per_atom": 0, "magnetic_order": "none"}, "notes_on_the_results": {"notes": ["Charges from 0 to −2 were calculated, in a supercell of 48 atoms whose images lie 11.8 Å apart. There, at one mean-value k-point, away from Γ, VASP relaxed six defect structures with PBEsol, and then, with r²SCAN+rVV10, the best at each charge that the defect held. A relaxation stops, often at its first step in the second functional, once it is predicted to gain under 4 meV more in the first or 8 meV in the second, and that gain is counted. One that runs out of steps may have up to 50 meV left. The size correction (after Kumagai and Oba) uses a static permittivity of 15.2 to 15.4 by axis, from our DFT code's perturbation theory with r²SCAN. That functional gives this crystal a direct gap of only 0.26 eV, so the permittivity is a rough one, from a coarse k-mesh that avoids the points of high symmetry.", "VASP then ran HSE06 on three of the defect's structures and on the perfect cell, with the atoms held. Those are the states that were stable in r²SCAN or might become so, and the hybrid hasn't tested any other charge. The valence-band top is the perfect cell's highest level, moved by HSE06's own step from its k-point to the true top, and the gap of 0.6 eV is HSE06's by our DFT code. Spin–orbit coupling is left out, and may narrow that gap by up to a few tenths of an eV. The step from the perfect cell's highest filled level to the valence-band top is 0.55 eV, by two HSE06 runs in our DFT code on r²SCAN+rVV10's structures: the perfect supercell at its one k-point, and the crystal's own cell on a k-mesh. Having only one k-point shifts that level, usually downwards through the exact exchange, and counting the step from it cancels that error.", "As the Fermi level rises through the gap, the defect's charge goes from 0 to −1, then −2. (0/−1) is shallow: no deeper state of its hole was found, and a hydrogen-like model with a calculated band mass of 0.28 free-electron masses binds it by roughly 0.016 eV. (−1/−2) is shallow: no deeper state of its hole was found, and a hydrogen-like model with a calculated band mass of 0.28 free-electron masses binds it by roughly 0.065 eV. No positive state was found to be stable in the gap.", "Counting from the valence-band top, the study from r²SCAN+rVV10's energies, in the same gap, has (0/−1) shallow, about 0.016 eV from the valence-band top by a hydrogen-like model; (−1/−2) shallow, about 0.065 eV from the valence-band top by a hydrogen-like model.", "At a charge of −2, it has 4 Sb at 2.62 Å, where Sn had 4 Sb at 2.82 Å.", "No run was made at a positive charge, since the search stops where PBEsol shows no level of the defect's own for more holes, so such a state isn't ruled out.", "The remaining notes are on the crystal's structure and ground state.", "In r²SCAN+rVV10, a gap as narrow as this crystal's is often half the real one, or less."]}, "run_times": {"this_property": ["Our DFT code, r²SCAN single point, 2 runs (8 atoms): 7 s (36 k-points) and 10 s (147 k-points) on 4 vCPUs (AMD EPYC).", "Our DFT code, r²SCAN single point with band energies, 5 runs (8 atoms): from 10 s (75 k-points, bands at 4 k-points) to 23 s (5×5×5 k-mesh, bands at 61 k-points) on 4 vCPUs (AMD EPYC), summing to 68 s.", "Our DFT code, HSE06 single point with band energies, 2 runs (8 atoms, 75 k-points, bands at 3 k-points): 73 s to 1.9 min each on 16 vCPUs (AMD EPYC).", "Our DFT code, r²SCAN DFPT permittivity and Born charges with their ground state (8 atoms, 32 k-points): 4.1 min on 4 vCPUs (AMD EPYC).", "Our DFT code, r²SCAN DFPT Γ-point phonons with their ground state (8 atoms, 32 k-points): 21 min on 4 vCPUs (AMD EPYC).", "pydefect, finite-size charge corrections, 7 runs: 2 s each on 4 vCPUs, summing to 14 s.", "Our DFT code, HSE06 single point of the perfect supercell for the step to the valence-band top (48 atoms, 1 k-point): 29 s on 16 vCPUs (Intel Xeon).", "Our DFT code, HSE06 single point with band edges for the step to the valence-band top (8 atoms, 100 k-points): 35 s on 16 vCPUs (Intel Xeon).", "Its runs, timed or not, include those on the perfect crystal, and the semilocal search for the defect's structures."]}}